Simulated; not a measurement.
{"formula": "Nb2Fe", "space_group": "I4/mcm", "property": "relaxed structure and formation energy", "method": {"name": "r²SCAN", "program": "dft", "known_error": "On magnetic metals in our tests, it missed measured formation enthalpies by 0.08 eV per atom and volumes by 2% on average. Its competing phases and elements may have used any of our builds. Put on one zero, their energies agreed within 0.13 meV per atom in nine of ten, but about one magnetic run in fifty ended in another state."}, "notes": ["A learned potential took the relaxation's first steps, and DFT finished it. No distortion of lower symmetry was looked for, except any that an order of spins or orbitals brings, so the crystal may be unstable against one.", "The hull is built from a list of measured and predicted phases of these elements, in the same method. Most of those were relaxed by a learned potential and then loosely by DFT, which in a few left the potential's cell as it was.", "In our tests the cohesive energies of 22 transition metals missed by 0.4 eV per atom on average, and a compound carries its elements' errors in proportion.", "The states at the Fermi level are averaged over about 0.1 eV.", "The formation energy is relative to bcc Nb and ferromagnetic bcc Fe.", "Our list of phases has no other structure of this formula, so none was compared.", "r²SCAN puts the magnetic metals Cr, Fe and Co too low in energy beside many of their compounds, so one that has been made can seem unstable, most of all where that element is among its competing phases. In our tests, the formation energies of CoSb, Co₂P, Zr₂Co, HfCo₂, FeGe, FeSi and Cr₃Si lay about 0.1 to 0.2 eV per atom above measured ones, but those of Pt's alloys with Cr or Fe (CrPt₃, FePt, FePt₃ and Fe₃Pt) lay about as far below.", "r²SCAN can give a metal moments that are too large, or that the real one lacks, and can choose the wrong order."], "structure": {"cell": {"a": 6.201, "c": 4.967}, "sites": [["Nb", "8h", 0.1596, 0.6596, 0], ["Fe", "4a", 0, 0, 0.25]], "relaxed_in": "r²SCAN", "before_relaxation": {"source": "a calculated one from the Alexandria database", "space_group": "I4/mcm", "cell": {"a": 6.07, "c": 5.165}, "sites": [["Nb", "8h", 0.1633, 0.6633, 0], ["Fe", "4a", 0, 0, 0.25]]}}, "values": {"formation_energy_eV_per_atom": 0.057, "energy_above_hull_meV_per_atom": 77, "cohesive_energy_eV_per_atom": 5.79, "band_gap_eV": 0.0, "states_at_fermi_level_per_eV_per_atom": 0.84, "unenhanced_sommerfeld_coefficient_mJ_per_K2_per_mol_of_atoms": 1.98, "density_g_per_cm3": 8.4, "volume_Å3_per_atom": 15.92, "magnetic_order": "antiferromagnetic", "kind_of_order_is_decided_in_this_method": true, "net_moment_μB_per_formula_unit": 0.0, "dimensions_of_bonding": 3, "is_polar": false, "nearest_neighbours_Å": {"Fe–Fe": 2.48, "Nb–Fe": 2.64}, "neighbours": {"Nb": "4 Fe at 2.64 Å and 11 Nb at 2.80 to 3.30 Å", "Fe": "2 Fe at 2.48 Å and 8 Nb at 2.64 Å"}, "lowest_mixture_of_other_formulas": [{"formula": "Nb6Fe7", "space_group": "R-3m", "share_of_atoms": 0.619, "formation_energy_eV_per_atom": -0.033, "structure_is_from": "the Materials Project"}, {"formula": "Nb", "share_of_atoms": 0.381}], "energy_above_that_mixture_meV_per_atom": 77}, "notes_on_the_results": {"notes": ["The relaxed crystal is itself among the listed phases, one from Alexandria."]}, "run_times": {"relaxation_and_ground_state": ["The learned potential PET-OMat, first guess at the structure, which DFT may not use (6 atoms): 9 s on 4 vCPUs (AMD EPYC).", "r²SCAN single point, 15 runs: from 7 s (6 atoms, 5×5×5 k-mesh, spin-polarised) to 25 s (12 atoms, 160 k-points, spin-polarised, light settings) on 4 vCPUs (AMD EPYC), summing to 3.5 min.", "r²SCAN single point, 6 runs (spin-polarised): from 11 s to 16 s (both of those: 12 atoms, 180 k-points, light settings) on 16 vCPUs (AMD EPYC), summing to 85 s.", "r²SCAN relaxation (6 atoms, 360 k-points, spin-polarised, 7 steps): 22 s on 4 vCPUs (AMD EPYC).", "r²SCAN relaxation, 3 runs (12 atoms, 180 k-points, spin-polarised): from 15 s (5 steps) to 38 s (7 steps) on 16 vCPUs (AMD EPYC), summing to 79 s.", "r²SCAN single point, 3 runs (6 atoms, spin-polarised, light settings): from 15 s (320 k-points) to 21 s (360 k-points) on 4 vCPUs (AMD EPYC), summing to 52 s.", "r²SCAN single point with band energies (12 atoms, 448 k-points, bands at 138 k-points, spin-polarised): 23 s on 16 vCPUs (AMD EPYC).", "Together these used 70 vCPU-minutes."]}}